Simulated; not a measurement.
{"material": "an amorphous solid of 63.4% SiO₂, 36.6% SrO by moles", "nominal_atomic_percent": {"O": 62.03, "Si": 24.07, "Sr": 13.9}, "how_its_cells_were_made": "The learned potential PET-MAD-S 1.6 cooled 6 melts of about 100 atoms (starting temperature 3900 to 4300 K) at 87 to 94 K/ps, with its pressure corrected to DFT's, to 45% of their starting temperature, and then to 300 K in a few ps. VASP, in r²SCAN+rVV10 without spin, then relaxed each glass's atoms and volume at 0 K. Springs kept the hot anions from pairing. So fast a quench leaves more disorder than a real glass has, and the composition may really crystallise or unmix.", "cells": 6, "density": {"method": "The volume that VASP's r²SCAN+rVV10 gave after the learned potential's quench.", "known_error": "It was 4% from the measured density (root mean square) in 45 oxide glasses and dense films.", "g_per_cm3": 3.25}, "thermal_conductivity": {"method": "Calculated by the harmonic theory of Allen and Feldman, in r²SCAN+rVV10 without spin, by our plane-wave PAW DFT code. That relaxed each cell's atoms again at its volume, to 0.003 eV/Å, and found its force constants by perturbation theory, at 500 eV and Γ. They were interpolated to 4×4×4 wavevectors, with the long-ranged forces of the Born charges. A mode's diffusivity sums its couplings to the others by the heat flux, and we gave that sum's delta function a Gaussian's standard deviation of 1.3 meV, which is four spacings of the lower half of the modes. The modes have Bose–Einstein statistics, and the structure is frozen at every temperature. Anharmonicity, the long free paths of sound waves, any electrons' heat and a film's interfaces are left out.", "known_error": "It usually reads low, and it failed its check on films. For about 55 bulk oxide glasses at room temperature, it gave a median 0.8 of the measured value, and 0.65 to 1.1 for eight in ten. About a quarter of those were measured as diffusivities, which we multiplied by our own heat capacities. For 19 oxide and nitride films the median was 0.8 too, but that range was 0.5 to 1.6, and it predicted the changes between one laboratory's films no better than assuming none. In–Zn and In–Ga–Zn oxides read 0.45 to 0.75, and no oxide of Hf or Zr could be checked. Other temperatures are nearly unchecked, and the cold values can be much lower still, as Si₃N₄'s was at 100 K.", "numerical_tests": "In tests on three to fourteen oxide cells each, other k-points, a higher cutoff or HSE06 moved the value at 300 K by under 2%. Twice the atoms moved Al₂O₃'s by 2%, and SiO₂'s by −1 ± 8%. VASP's force constants, with our own sum, agreed within 3% in two cells.", "cautions": ["Some of these results are doubtful; see the notes after them."], "at_300_k_w_per_m_k": 0.612, "its_standard_error_over_the_cells": 0.01, "by_cell_at_300_k_w_per_m_k": {"1": 0.602, "2": 0.645, "3": 0.62, "4": 0.602, "5": 0.564, "6": 0.64}, "thermal_diffusivity_at_300_k_mm2_per_s": 0.327, "by_temperature_w_per_m_k": {"100 K": 0.361, "150 K": 0.46, "200 K": 0.527, "250 K": 0.575, "300 K": 0.612, "400 K": 0.664, "500 K": 0.697, "600 K": 0.719}, "notes_on_the_results": {"cautions": ["In cells 1 and 5, some interpolated modes away from Γ are imaginary, and are left out."]}}, "minimum_thermal_conductivity": {"method": "Cahill and Pohl's formula, for comparison, with the speeds of sound from Voigt's averages of VASP's r²SCAN+rVV10 elastic constants. For those a learned potential proposed how the ions follow a strain.", "known_error": "For about 75 oxides and nitrides, the value at 300 K was a median 1.0 times the measured one, and 0.7 to 1.6 for eight in ten. Such cells' Young's moduli average about a fifth under the measured ones, so the speeds are probably a tenth low.", "longitudinal_and_transverse_speeds_km_per_s": [4.82, 2.7], "at_300_k_w_per_m_k": 0.86, "at_high_temperature_w_per_m_k": 0.95}, "thermodynamics": {"method": "Our harmonic sums over the same r²SCAN+rVV10 modes of our DFT code, at constant volume.", "known_error": "They weren't checked against measurements. They leave out anharmonicity, expansion, the glass transition and the configurational entropy.", "heat_capacity_j_per_g_k": {"100 K": 0.252, "150 K": 0.363, "200 K": 0.449, "250 K": 0.519, "300 K": 0.575, "400 K": 0.659, "500 K": 0.714, "600 K": 0.752}, "vibrational_entropy_at_300_k_j_per_k_and_mole_of_atoms": 18.3, "zero_point_energy_mev_per_atom": 87.8}, "vibrations": {"method": "Our sums over the same harmonic r²SCAN+rVV10 modes and Allen–Feldman diffusivities of our DFT code, with the cells pooled. A participation ratio is 1 where all atoms share a mode's energy equally.", "known_error": "They weren't checked against measurements. In four cells of various glasses, VASP's wavenumbers agreed within about 5 cm⁻¹ (root mean square). So small a cell describes the lowest band poorly, and overstates a localised mode's participation ratio.", "columns": ["per cent of the modes", "their mean diffusivity in mm²/s", "per cent of the conductivity at 300 K", "their mean participation ratio at Γ", "per cent of the infrared intensity at Γ, by the Born charges of every cell"], "by_wavenumber_per_cm": {"0 to 100": [10.1, 0.622, 28.6, 0.24, 0.8], "100 to 200": [17.1, 0.417, 31.5, 0.35, 4.3], "200 to 300": [12.9, 0.253, 13.4, 0.4, 3.9], "300 to 400": [11.5, 0.222, 9.3, 0.39, 4.1], "400 to 500": [11.9, 0.252, 9.5, 0.41, 11.4], "500 to 600": [5.3, 0.166, 2.4, 0.32, 3.4], "600 to 700": [4.3, 0.138, 1.3, 0.26, 2.7], "700 to 800": [5.1, 0.138, 1.2, 0.21, 5.9], "800 to 900": [2.4, 0.05, 0.2, 0.09, 5.7], "900 to 1000": [7.0, 0.116, 0.8, 0.15, 25.2], "1000 to 1100": [9.0, 0.195, 1.3, 0.2, 23.7], "1100 to 1200": [2.9, 0.248, 0.4, 0.11, 7.7], "1200 to 1300": [0.3, 0.084, 0.0, 0.02, 1.1]}}, "dielectric_response": {"method": "Perturbation theory in r²SCAN+rVV10 by our DFT code, on a shifted 2×2×2 mesh, with the ions' part from the harmonic modes at Γ. One soft mode can dominate that part in a cell, so these are medians over every cell.", "known_error": "These weren't themselves checked against measurements. In 356 oxide cells both constants were a median 2% above those of a method in VASP, whose static constant erred by about 25% against measured oxides. That one was 1.6 to 1.8 times too high for five of nine films with much La or Zr, and only 0.4 to 0.6 of the four highest measured constants, those of Nb₂O₅, SrTa₂O₆, LaLuO₃ and a bismuth borate.", "electronic_dielectric_constant": 2.54, "static_dielectric_constant": 7.69, "mean_born_charges_e": {"O": -1.73, "Si": 3.06, "Sr": 2.41}}, "run_times": ["r²SCAN+rVV10 relaxation, perturbation theory with a field and Allen–Feldman sums in our DFT code, 6 runs (98 to 100 atoms): 454 to 513 s each on 16 vCPUs (AMD EPYC)."]}